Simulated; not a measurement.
{"formula": "Ag2PdCr2O6", "space_group": "C2/m", "property": "band gap and magnetic moments under pressure", "method": {"name": "r²SCAN+U (U = 1 eV on Cr), from cells of slightly less and more volume with the shape and atoms relaxed, at 0 K", "program": "dft", "known_error": "In our tests of r²SCAN on nine mostly stiff crystals without moments, the gap's dE/d ln V was on average 1.0 eV from the measured one and its dE/dP 7 meV per GPa, though a soft crystal's error per GPa can be many times that, and those tests say nothing of a magnet's slopes."}, "notes": ["The remaining notes are on the crystal's structure and ground state.", "In our tests on oxides, the gap in r²SCAN with a U missed measured ones by 0.5 eV on average, and was about as often too wide as too narrow.", "r²SCAN+U can choose the wrong magnetic order, or give one to a crystal that really has none."], "caution": "Some of these results are doubtful; see the notes after them.", "structure": {"cell": {"a": 5.185, "b": 8.944, "c": 6.387, "beta": 104.16}, "sites": [["Ag", "4g", 0, 0.1656, 0], ["Pd", "2c", 0, 0, 0.5], ["Cr", "4h", 0, 0.3384, 0.5], ["O", "4i", 0.3851, 0, 0.6625], ["O", "8j", 0.1191, 0.1685, 0.3366]], "relaxed_in": "r²SCAN+U (U = 1 eV on Cr)", "starting_structure": "a calculated one from the Alexandria database"}, "values": {"gap_slope_with_pressure_meV_per_GPa": -3.9, "gap_slope_with_log_volume_eV": 0.47, "least_direct_gap_slope_with_log_volume_eV": -1.28, "log_moment_slope_with_log_volume": 0.18, "hydrostatic_bulk_modulus_GPa": 121}, "ground_state": {"method": "r²SCAN+U", "program": "dft", "energy_above_hull_meV_per_atom": 43, "band_gap_eV": 1.13, "magnetic_order": "antiferromagnetic"}, "notes_on_the_results": {"notes": ["With 2% less and more volume (steps of 0.02 in ln V), and the shape and atoms relaxed, in the same magnetic order, the pressure changes by +2.47 and −2.36 GPa, which is a bulk modulus of 121 GPa. Each 1% of volume changes a by 0.35%, b by 0.35% and c by 0.48%, and the angles too.", "The r²SCAN+U gap changes by −9 meV when squeezed and by +9 meV when stretched, so dE/d ln V is 0.47 eV and dE/dP is −3.9 meV per GPa.", "The least direct gap changes by +26 meV when squeezed and by −26 meV when stretched, so its dE/d ln V is −1.28 eV and its dE/dP is 10.6 meV per GPa.", "The integral of the spin density's size, which is 0.56 μB per atom, changes by −0.36% when squeezed and by +0.36% when stretched, so d ln m/d ln V is 0.18.", "A slope of under 1 eV in the volume is within the method's error, so even its sign is unsure."]}, "run_times": {"this_property": ["r²SCAN+U relaxation in a fixed cell, 7 runs (11 atoms, 252 k-points, spin-polarised): from 22 s (1 step) to 57 s (4 steps) on 16 vCPUs, summing to 4.2 min.", "r²SCAN+U single point with band energies, 3 runs (11 atoms, 252 k-points, bands at 51 k-points, spin-polarised): 14 to 17 s each on 16 vCPUs (AMD EPYC), summing to 48 s.", "Together these used 80 vCPU-minutes."]}}